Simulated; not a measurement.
{"formula": "Y13Ag2", "space_group": "P-1", "property": "electric field gradients and quadrupole couplings", "method": {"name": "r²SCAN", "program": "dft", "known_error": "In our tests on 74 crystals, none a known magnet or with a U, 83 quadrupole couplings lay typically 10% from the measured ones, but small ones can be far off, and in four salts with nearly degenerate d orbitals Fe's Mössbauer splittings were mostly 1.6 to 3 times too large."}, "notes": ["The gradients are for atoms at rest. Vzz is the tensor's principal value of largest size. A site's number counts its element's sites in the structure's order.", "The gradients are those of the magnetic state, whose order, uneven filling of the orbitals or slight distortion can give a site a gradient or an asymmetry that the structure's symmetry forbids. Where it makes a site's atoms differ, the largest is given.", "The remaining notes are on the crystal's structure and ground state.", "r²SCAN can give a metal moments that are too large, or that the real one lacks, and can choose the wrong order."], "caution": "Some of these results are doubtful; see the notes after them.", "structure": {"cell": {"a": 6.712, "b": 8.587, "c": 8.901, "alpha": 65.96, "beta": 79.37, "gamma": 83.08}, "sites": [["Y", "1a", 0, 0, 0], ["Y", "2i", 0.1127, 0.477, 0.7277], ["Y", "2i", 0.1957, 0.2343, 0.1453], ["Y", "2i", 0.2422, 0.952, 0.574], ["Y", "2i", 0.3135, 0.6605, 0.9642], ["Y", "2i", 0.3708, 0.4074, 0.3905], ["Y", "2i", 0.4921, 0.8576, 0.2089], ["Ag", "2i", 0.0613, 0.7719, 0.3828]], "relaxed_in": "r²SCAN", "starting_structure": "a calculated one from the Alexandria database"}, "values": {"sites": {"Y1": {"Vzz_1e21_V_per_m2": 4.77, "asymmetry": 0.74}, "Y2": {"Vzz_1e21_V_per_m2": 5.2, "asymmetry": 0.34}, "Y3": {"Vzz_1e21_V_per_m2": -1.76, "asymmetry": 0.38}, "Y4": {"Vzz_1e21_V_per_m2": -3.11, "asymmetry": 0.69}, "Y5": {"Vzz_1e21_V_per_m2": 2.15, "asymmetry": 0.85}, "Y6": {"Vzz_1e21_V_per_m2": 1.98, "asymmetry": 0.69}, "Y7": {"Vzz_1e21_V_per_m2": -3.38, "asymmetry": 0.25}, "Ag": {"Vzz_1e21_V_per_m2": -3.4, "asymmetry": 0.91, "Vzz_axis": "at 55° to its shortest bond (to Y)"}}}, "ground_state": {"method": "r²SCAN", "program": "dft", "energy_above_hull_meV_per_atom": 78, "magnetic_order": "ferromagnetic"}, "notes_on_the_results": {"notes": ["By Löwdin's projections, Ag's d orbitals hold 9.73 electrons, and dxy + dx²−y² − (dxz + dyz)/2 − dz² is 0.00, with z along the axis of Vzz. These counts move charge from anions to cations, so they compare only between sites with like neighbours, and to about 0.03 electron. A positive imbalance makes Vzz more positive, but uneven p orbitals, which aren't counted, often outweigh it.", "At Y1, Y2, Y3, Y4, Y5, Y6 and Y7, a coarser mesh of k-points may change the gradient by up to a quarter, or by 0.04 × 10²¹ V/m² where it is small.", "Where the asymmetry is near 1, Vzz's sign and axis say little."]}, "run_times": {"this_property": ["r²SCAN single point with electric field gradients, 2 runs (15 atoms, spin-polarised): 2.2 min (210 k-points) and 4.9 min (448 k-points) on 16 vCPUs (AMD EPYC).", "r²SCAN single point (15 atoms, 210 k-points, spin-polarised): 3.5 min on 16 vCPUs (AMD EPYC).", "Together these used 2.8 vCPU-hours."]}}